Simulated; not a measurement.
{"formula": "C6H6FeN3O2S", "space_group": "P-1", "property": "spin–orbit splittings at the band edges", "method": {"name": "r²SCAN with spin–orbit coupling", "program": "dft", "known_error": "In our tests on 11 semiconductors with no atom heavier than tellurium, r²SCAN's split-off energies were typically 5% under the measured ones (in Carrier and Wei, arXiv:cond-mat/0403409), while its gaps are usually too narrow, and its spin splittings have had only one test against measurement (Sakano et al., arXiv:1205.3005)."}, "notes": ["The bands, and so the gap, were made self-consistent with spin–orbit coupling, with no atom moved.", "The crystal has an inversion, which with time reversal keeps every level twofold, so no band's spins are split.", "Coordinates of k are in the reciprocal axes of the conventional cell."], "caution": "The crystal's structure or ground state is in some doubt; see the notes after the results.", "values": {"r²SCAN_gap_without_the_coupling_eV": 1.67, "r²SCAN_gap_with_the_coupling_eV": 1.67, "valence_top_at": "zone-boundary point k = (0.5, 0, −0.5)", "conduction_bottom_at": "Γ", "valence_spin_splitting_meV": 0, "valence_spin_splitting_coefficient_α_eV_Å": 0, "conduction_spin_splitting_meV": 0, "conduction_spin_splitting_coefficient_α_eV_Å": 0}, "structure": {"cell": {"a": 6.343, "b": 6.827, "c": 10.463, "alpha": 73.65, "beta": 86.89, "gamma": 71.43}, "sites": [["Fe", "2i", 0.1132, 0.4719, 0.3957], ["C", "2i", 0.2749, 0.0766, 0.6834], ["C", "2i", 0.2769, 0.7486, 0.0254], ["C", "2i", 0.3581, 0.8618, 0.8983], ["C", "2i", 0.3509, 0.0423, 0.2356], ["C", "2i", 0.4189, 0.1478, 0.1152], ["C", "2i", 0.4936, 0.0728, 0.6598], ["O", "2i", 0.0925, 0.503, 0.8391], ["O", "2i", 0.4387, 0.5811, 0.65], ["N", "2i", 0.0221, 0.5177, 0.7354], ["N", "2i", 0.2074, 0.9738, 0.7975], ["N", "2i", 0.3775, 0.4442, 0.3817], ["H", "2i", 0.1964, 0.6397, 0.0065], ["H", "2i", 0.1783, 0.0472, 0.2475], ["H", "2i", 0.1524, 0.863, 0.0681], ["H", "2i", 0.3013, 0.2368, 0.0317], ["H", "2i", 0.4135, 0.6571, 0.0988], ["H", "2i", 0.4576, 0.8444, 0.4351], ["S", "2i", 0.0491, 0.2188, 0.5605]], "relaxed_in": "r²SCAN+rVV10", "starting_structure": "a measured one from the Crystallography Open Database"}, "ground_state": {"method": "r²SCAN+rVV10", "program": "dft", "energy_above_hull_meV_per_atom": 400, "magnetic_order": "none"}, "notes_on_the_results": {"notes": ["Without the coupling, neither edge is a threefold level that lies clear of the other bands, so no split-off energy is given.", "The remaining notes are on the crystal's structure and ground state.", "Its volume ends 5% smaller than in the measured structure from which it began. The calculation leaves out thermal and zero-point expansion.", "In our tests on crystals of molecules, so narrow a gap in r²SCAN+rVV10 was typically 40 to 50% narrower than HSE06's."]}, "run_times": {"this_property": ["r²SCAN single point, 2 runs (38 atoms): 9 s (24 k-points) and 18 s (108 k-points) on 16 vCPUs.", "r²SCAN single point with band energies, 2 runs (38 atoms, 24 k-points): 8 s (bands at 14 k-points) and 14 s (bands at 102 k-points) on 16 vCPUs (AMD EPYC).", "r²SCAN+SOC single point with band energies (38 atoms, 24 k-points, with a search for the band edges over many further k-points): 15 s on 16 vCPUs (AMD EPYC).", "Together these used 17 vCPU-minutes."]}}